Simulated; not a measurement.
{"formula": "Sr3O2(AsO4)", "space_group": "Cmc2_1", "property": "piezoelectric response", "method": {"name": "r²SCAN, from the Berry phases and stresses of strained cells, the Born charges and the vibrations at Γ, at 0 K, with those charges from Berry phases, and with the electronic permittivity in HSE06, in its magnetic order and averaged over that order's domains", "program": "dft", "known_error": "In our tests of r²SCAN on three crystals like wurtzite, d₃₃ was 2 to 20% from the measured one, and a soft crystal's coefficients, or those whose electrons' and atoms' parts largely cancel, can be much further off; none of those tests was on a magnet."}, "notes": ["Perturbation theory here doesn't take r²SCAN with spin, so the electronic permittivity, on which k² and g rest in part, is HSE06's. In our tests HSE06's electronic permittivity was 5% below the measured one in MnO, and 7 to 25% below PBEsol+U's in four oxides.", "The coefficients are the independent ones of one structural domain, in Voigt's notation, with x along a and y in the plane of a and b. e is for a held strain, and d for a free crystal. Both change sign in the inverted crystal.", "The remaining notes are on the crystal's structure and ground state.", "Where the moments lie on non-metals, the gap in r²SCAN can be far narrower than a hybrid functional's.", "r²SCAN can choose the wrong magnetic order, or give one to a crystal that really has none."], "caution": "The crystal's structure or ground state is in some doubt; see the notes after the results.", "values": {"largest_longitudinal_e_C_per_m2": 0.38, "largest_longitudinal_d_pC_per_N": 3.1, "largest_shear_d_pC_per_N": 3.7, "size_of_hydrostatic_d_pC_per_N": 4.8, "largest_longitudinal_g_mV_m_per_N": 31.5, "largest_thickness_coupling_k2_percent": 1.1, "largest_shear_thickness_coupling_k2_percent": 0.5, "largest_clamped_film_e31f_C_per_m2": 0.23, "largest_harvesting_figure_GPa": 0.58, "e_C_per_m2": {"e15": 0.09, "e24": -0.12, "e31": -0.15, "e32": -0.35, "e33": -0.38}, "d_pC_per_N": {"d15": 2.5, "d24": -3.3, "d31": 0.7, "d32": -3.0, "d33": -2.5}, "elastic_constants_GPa": {"C11": 107, "C12": 33.5, "C13": 51.5, "C22": 82.9, "C23": 50.4, "C33": 107, "C44": 36.5, "C55": 37.3, "C66": 17.3}}, "structure": {"cell": {"a": 9.915, "b": 12.426, "c": 5.418}, "sites": [["Sr", "4a", 0, 0.1035, 0], ["Sr", "8b", 0.1947, 0.3915, 0.0338], ["As", "4a", 0, 0.3057, 0.5755], ["O", "4a", 0, 0.2945, 0.2637], ["O", "4a", 0, 0.4353, 0.6765], ["O", "8b", 0.1375, 0.2453, 0.7011], ["O", "8b", 0.1619, 0.009, 0.2688]], "relaxed_in": "r²SCAN", "starting_structure": "a calculated one from the Alexandria database"}, "ground_state": {"method": "r²SCAN", "program": "dft", "energy_above_hull_meV_per_atom": 83, "magnetic_order": "antiferromagnetic"}, "notes_on_the_results": {"notes": ["The longitudinal e is largest in size along c, at −0.38 C/m². Of that, +0.19 comes from the electrons with the atoms held, and −0.57 from the atoms' shifts.", "A plate's most nearly longitudinal thickness vibration has a coupling k² of up to 1.1%, with the plate's normal along (x, y, z) = (0.00, 0.52, 0.85). Along it, the static permittivity with the cell held is 12.6, and the stiffness against stretching is 112 GPa. A shear thickness vibration's k² is up to 0.5%, with the normal along b. Its motion is along (x, y, z) = (0.00, 0.00, 1.00), with an e of 0.12 C/m² in size and a stiffness at zero field of 36.5 GPa. The static permittivity along that normal is 8.4.", "In a film that its substrate holds in the plane, the transverse coefficient e₃₁,f, which is the charge on its faces for a stretch in the plane, is up to 0.23 C/m² in size, with the film's normal along (x, y, z) = (0.80, 0.00, 0.59). With that normal, e₃₁,f is −0.23 C/m² for a stretch along (x, y, z) = (−0.59, 0.00, 0.80), against −0.18 for one across that. Of the −0.23, +0.18 comes from the electrons with the atoms held, and −0.41 from the atoms' shifts. The harvesting figure e₃₁,f²/ε is up to 0.58 GPa, with the normal along (x, y, z) = (0.83, 0.00, 0.56), where the film's relative permittivity is 10.1.", "In size, the largest longitudinal d is 3.1 pC/N, along (x, y, z) = (0.00, 0.67, 0.75). The largest voltage coefficient g of a plate with electrodes on its faces, which is d over the free crystal's permittivity, both along its normal, is 31.5 mV m/N, along (x, y, z) = (0.00, 0.79, 0.61). The largest shear coefficient of any cut is 3.7 pC/N in size, with the field along c, and the shear in the plane normal to the field. The hydrostatic coefficient, which is the polarisation that an equal pressure on all sides gives, is 4.8 pC/N in size. For a field along the polar axis, in whichever sense gives the larger result, the least of the three principal strain coefficients is −0.7 pC/N. That is no further from zero than its error of 0.8 pC/N, so its sign isn't settled.", "For comparison, the crystal was relaxed again and calculated wholly in PBEsol. Its volume there is 1.6% smaller. Its gap on the k-mesh is then 0.74 eV. That gives a largest longitudinal e of 0.45 C/m² and d of 4.2 pC/N. That relaxation, and any run in PBEsol with phonons or Berry phases, count in this record's times, but not in its values.", "The remaining notes are on the crystal's structure and ground state.", "In its magnetic order, a distortion strains the crystal by up to 0.4% and shifts atoms by up to 0.08 Å, which is averaged out in the structure that is given."]}, "run_times": {"this_property": ["r²SCAN finite-difference Γ-point phonons with their ground state (40 atoms, 36 k-points, spin-polarised): 99 min on 16 vCPUs (Intel Xeon).", "r²SCAN single point with Berry-phase polarisation, 134 runs (40 atoms, 80 k-points, spin-polarised): 56 s to 5.0 min each on 16 vCPUs, summing to 6.0 h.", "HSE06 single point (40 atoms, 12 k-points, spin-polarised): 1.9 min on 16 vCPUs (Intel Xeon).", "HSE06 DFPT permittivity and Born charges with their ground state (40 atoms, 12 k-points, further k-points of its own for the field's response, spin-polarised): 81 min on 32 vCPUs (Intel Xeon).", "PBEsol single point, 2 runs (40 atoms, spin-polarised): 47 s (18 k-points) and 79 s (64 k-points) on 16 vCPUs (Intel Xeon).", "PBEsol relaxation (40 atoms, 36 k-points, spin-polarised, 6 steps): 88 s on 16 vCPUs (Intel Xeon).", "PBEsol single point with band energies, 3 runs (40 atoms, 64 k-points, spin-polarised): from 67 s (bands at 15 k-points) to 5.1 min (bands at 144 k-points) on 16 vCPUs, summing to 8.2 min.", "PBEsol DFPT Γ-point phonons, permittivity and Born charges with their ground state (40 atoms, 64 k-points, further k-points of its own for the field's response, spin-polarised): 1.8 h on 16 vCPUs (Intel Xeon).", "PBEsol single point with Berry-phase polarisation, 13 runs (40 atoms, 150 k-points, spin-polarised): 2.0 to 7.5 min each on 16 vCPUs, summing to 55 min.", "Together these used 212 vCPU-hours."]}}